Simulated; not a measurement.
{"material": "amorphous Si₃₈As₂₉Se₃₃", "family": "infrared chalcogenide glasses", "design": {"base": "As", "second": "Se", "second_percent": 33, "third": "Si", "third_percent": 38, "fourth": null, "fourth_percent": 0}, "nominal_atomic_percent": {"As": 29.0, "Se": 33.0, "Si": 38.0}, "method": "One cell of this glass, which learned potentials quenched from the melt and DFT then relaxed. One cell's values scatter about the glass's. The melts were cooled under a load, which was chosen to bring six trial glasses near their measured densities. So fast a quench leaves more disorder than a real glass has, and the composition may really crystallise or unmix. VASP then calculated the cells in r²SCAN+rVV10 at one k-point, without spin. A learned potential proposes how the ions follow a strain or a field, and directions in which it slides are pinned. That can leave one cell's modulus a fifth too high. The moduli are Voigt's averages, an upper bound. Neighbours are counted within 0.4 Å of the sum of their covalent radii but not across four-membered rings, and their means are over the atoms. The mean bond length averages each kind of bond's median. The formation energy is from the elements' crystals and molecules, with no correction. The electrons' responses are plain r²SCAN's. The spectrum is of independent electrons on a finer mesh, with the empty bands raised by HSE06's shift. Tauc's line is fitted where α is 100,000 to 400,000 per cm. The index is at 1550 nm, from that spectrum alone. The index leaves out the defects' absorption, below the Tauc gap or under 0.25 eV in r²SCAN. A nearly gapless cell's index can be a fifth from the others'.", "check_against_measurements": {"summary": "Against measurements on chalcogenide films and glasses, this method's mean error, and its root-mean-square error in a change, were: density 3% low and 4% (32 cases, and 1 with no value); Young's modulus 14% low and 20% (32 cases); index 7% high and 11% (18 cases); dielectric constant κ 4% high and 24% (8 cases, and 2 with no value); Tauc gap 22% low and 29% (27 cases). Over amorphous materials of all sorts, they were 1% high and 2% for 50 bond lengths, and 1% high and 13% for 53 coordination numbers. Between like materials the Tauc gap did no better than predicting no change. There were too few cases to judge dielectric constant κ. No formation energy or thermal conductivity was compared.", "properties": {"density": {"bar": "met", "least_change_taken_as_resolved": "10%"}, "Young's modulus": {"bar": "missed, with an error in a change of 20%, against a bar of 13% and 44% for predicting no change", "least_change_taken_as_resolved": "22%"}, "refractive index": {"bar": "missed, with an error in a change of 11%, against a bar of 3.5% and 22% for predicting no change", "least_change_taken_as_resolved": "13%"}, "mean bond length": {"bar": "missed, with an error in a change of 2.7% among films, against a bar of 2% and 22% for predicting no change", "least_change_taken_as_resolved": "4%"}, "mean coordination number": {"bar": "missed, with an error in a change of 13% (15% among films), against a bar of 10% and 69% for predicting no change", "least_change_taken_as_resolved": "17%"}}, "failed": {"Tauc gap, between like materials": "an error in a change of 29%, against a bar of 9% and 24% for predicting no change"}}, "atoms_in_the_cell": {"As": 30, "Se": 34, "Si": 39}, "density_g_per_cm3": 3.539, "youngs_modulus_gpa": 24.821, "mean_coordination": 3.01, "mean_bond_length_angstrom": 2.359, "formation_energy_ev_per_atom": -0.126, "static_dielectric_constant": 9.431, "refractive_index": 2.743, "tauc_gap_ev": 1.552, "bulk_modulus_gpa": 18.779, "shear_modulus_gpa": 9.698, "electronic_dielectric_constant": 7.279, "hse06_gap_between_levels_at_gamma_ev": 0.89, "failures": [], "structure_from_the_learned_potential": {"cubic_cell_side_angstrom": 14.042, "positions_angstrom": {"As": [[6.491, 11.223, 13.472], [6.62, 5.263, 11.071], [13.121, 7.087, 8.119], [0.6, 13.086, 3.491], [12.354, 10.369, 5.872], [5.165, 12.208, 7.773], [7.046, 11.688, 6.292], [3.091, 5.961, 12.96], [13.726, 8.412, 0.501], [6.45, 1.983, 12.959], [9.582, 4.279, 8.574], [1.115, 5.707, 0.409], [7.834, 3.121, 11.275], [0.116, 4.738, 10.678], [11.697, 8.931, 9.028], [10.158, 7.32, 10.021], [3.295, 12.039, 6.173], [13.279, 5.412, 12.878], [5.481, 12.042, 4.341], [11.554, 2.242, 6.522], [12.772, 11.132, 9.681], [7.782, 12.267, 2.876], [3.638, 3.684, 12.421], [13.963, 13.293, 6.617], [13.11, 7.83, 12.258], [1.94, 10.03, 6.872], [10.358, 7.058, 5.773], [3.22, 8.581, 3.568], [8.433, 0.667, 13.786], [0.471, 3.651, 1.672]], "Se": [[5.245, 2.256, 4.198], [1.354, 2.493, 7.641], [6.297, 4.85, 7.158], [11.826, 10.625, 2.762], [3.337, 5.921, 9.202], [1.991, 3.822, 3.529], [0.544, 12.154, 13.6], [4.814, 2.347, 9.237], [10.642, 13.206, 4.821], [1.08, 8.411, 11.028], [7.466, 9.708, 9.897], [8.768, 4.473, 4.651], [0.445, 1.541, 12.568], [7.951, 1.351, 6.642], [2.295, 13.742, 9.641], [8.607, 7.929, 13.196], [11.04, 6.976, 1.934], [5.009, 4.792, 1.47], [3.964, 10.275, 10.594], [10.061, 11.48, 12.486], [11.934, 0.194, 1.406], [10.729, 12.119, 8.663], [12.936, 2.101, 4.575], [12.684, 0.691, 9.697], [0.075, 7.411, 4.466], [3.907, 13.38, 12.596], [7.001, 13.026, 10.515], [5.178, 8.358, 7.412], [7.439, 7.08, 2.758], [3.682, 12.041, 2.006], [10.389, 3.256, 1.782], [3.459, 1.366, 1.14], [9.691, 4.095, 12.456], [4.752, 8.673, 0.352]], "Si": [[6.656, 9.37, 5.925], [8.197, 3.665, 6.692], [0.552, 0.512, 8.443], [5.445, 10.104, 8.833], [10.527, 10.144, 7.296], [8.824, 8.659, 6.645], [13.904, 11.116, 7.51], [1.251, 9.432, 4.622], [10.839, 6.255, 7.982], [6.727, 3.399, 0.833], [3.907, 3.114, 2.563], [6.916, 1.93, 2.649], [1.231, 1.638, 0.673], [8.957, 6.692, 1.064], [11.952, 0.06, 7.561], [8.079, 12.704, 12.555], [12.458, 0.039, 3.63], [9.033, 2.545, 3.474], [5.247, 11.9, 11.537], [9.634, 9.819, 0.003], [7.567, 5.615, 8.913], [5.145, 12.886, 0.45], [8.216, 7.866, 8.767], [8.834, 4.413, 0.518], [6.976, 13.968, 1.494], [0.086, 10.81, 3.031], [4.578, 4.336, 10.354], [11.581, 9.073, 1.139], [3.159, 9.815, 1.539], [1.647, 3.05, 11.353], [6.343, 8.928, 2.049], [12.554, 8.033, 6.001], [7.827, 10.539, 1.322], [0.127, 13.681, 1.245], [5.322, 9.693, 4.0], [0.936, 10.334, 0.889], [1.881, 6.255, 10.958], [9.813, 1.279, 5.265], [2.595, 1.968, 9.493]]}}, "structure_relaxed_by_dft": {"cubic_cell_side_angstrom": 14.143, "positions_angstrom": {"As": [[6.501, 11.234, 13.561], [6.738, 5.224, 11.081], [13.128, 7.112, 8.317], [0.496, 13.186, 3.496], [12.368, 10.495, 6.092], [5.261, 12.351, 7.904], [7.112, 11.895, 6.346], [3.178, 5.902, 13.081], [13.748, 8.393, 0.593], [6.549, 1.944, 12.995], [9.578, 4.258, 8.44], [1.192, 5.643, 0.375], [7.955, 3.09, 11.325], [0.203, 4.734, 10.756], [11.868, 8.937, 9.52], [10.145, 7.207, 10.115], [3.333, 12.294, 6.315], [13.437, 5.355, 12.953], [5.432, 12.207, 4.488], [11.594, 2.369, 6.359], [13.142, 11.694, 9.766], [7.881, 12.334, 2.894], [3.725, 3.627, 12.495], [13.929, 13.552, 6.566], [13.243, 7.809, 12.369], [1.936, 10.299, 6.993], [10.458, 7.232, 5.864], [3.266, 8.729, 3.74], [8.503, 0.586, 13.859], [0.488, 3.627, 1.633]], "Se": [[5.28, 2.186, 4.133], [1.575, 2.537, 7.601], [6.275, 4.826, 7.123], [11.862, 10.554, 2.93], [3.481, 5.986, 9.352], [2.02, 3.828, 3.482], [0.634, 12.134, 13.747], [4.901, 2.306, 9.337], [10.665, 13.329, 4.742], [1.156, 8.41, 11.224], [7.462, 9.65, 10.038], [8.816, 4.53, 4.586], [0.558, 1.441, 12.578], [7.966, 1.355, 6.517], [2.177, 13.829, 9.659], [8.632, 7.967, 13.304], [11.05, 6.963, 1.903], [5.07, 4.757, 1.454], [3.975, 10.434, 10.604], [10.091, 11.464, 12.583], [12.026, 0.132, 1.271], [10.962, 12.255, 8.937], [12.87, 2.195, 4.313], [12.78, 1.166, 9.536], [0.126, 7.566, 4.707], [3.97, 13.47, 12.702], [7.068, 13.036, 10.587], [5.217, 8.528, 7.389], [7.437, 7.159, 2.772], [3.708, 12.11, 2.046], [10.405, 3.23, 1.712], [3.461, 1.333, 1.111], [9.765, 4.144, 12.54], [4.692, 8.721, 0.436]], "Si": [[6.815, 9.545, 6.006], [8.184, 3.683, 6.605], [0.535, 0.64, 8.371], [5.533, 10.21, 8.886], [10.741, 10.187, 7.746], [8.976, 8.833, 6.84], [13.996, 11.392, 7.566], [1.278, 9.601, 4.782], [10.842, 6.29, 8.049], [6.771, 3.363, 0.781], [3.925, 3.079, 2.524], [6.969, 1.89, 2.605], [1.241, 1.584, 0.606], [8.945, 6.72, 1.063], [11.938, 0.233, 7.553], [8.109, 12.712, 12.654], [12.453, 0.056, 3.529], [9.057, 2.584, 3.429], [5.27, 11.994, 11.601], [9.645, 9.862, 0.037], [7.596, 5.606, 8.863], [5.19, 12.917, 0.469], [8.283, 7.865, 8.85], [8.856, 4.428, 0.482], [7.054, 13.99, 1.487], [0.022, 10.867, 3.143], [4.67, 4.313, 10.446], [11.592, 9.097, 1.198], [3.14, 9.871, 1.659], [1.732, 3.016, 11.391], [6.341, 9.025, 2.082], [12.652, 8.172, 6.233], [7.84, 10.626, 1.336], [0.121, 13.725, 1.213], [5.395, 9.845, 4.092], [0.889, 10.323, 0.99], [1.967, 6.259, 11.087], [9.865, 1.31, 5.19], [2.666, 1.927, 9.511]]}}, "run_times": ["melt and quench on a learned NEP in LAMMPS, and an anneal on PET-MAD-S 1.6, 6 runs (97 to 103 atoms): 1,084 to 1,429 s each on 4 vCPUs (AMD EPYC).", "r²SCAN+rVV10 relaxation in VASP, 6 runs (97 to 103 atoms): 303 to 895 s each on 16 vCPUs (AMD EPYC, Intel Xeon).", "r²SCAN response to a field in VASP, 4 runs (97 to 103 atoms): 875 to 1,511 s each on 16 vCPUs (AMD EPYC, Intel Xeon).", "r²SCAN+rVV10 force constants in VASP, 4 runs (97 to 103 atoms): 335 to 546 s each on 16 vCPUs (AMD EPYC, Intel Xeon).", "r²SCAN+rVV10 elastic constants in VASP, 6 runs (97 to 103 atoms): 577 to 942 s each on 16 vCPUs (AMD EPYC, Intel Xeon).", "HSE06 levels in VASP, 4 runs (97 to 103 atoms): 111 to 134 s each on 16 vCPUs (AMD EPYC, Intel Xeon).", "r²SCAN optical spectrum in VASP, 4 runs (97 to 103 atoms): 290 to 463 s each on 16 vCPUs (AMD EPYC, Intel Xeon)."]}